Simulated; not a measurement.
{"formula": "Nb6MnAs2", "space_group": "P-62m", "property": "magnetic ground state among collinear orders", "method": {"name": "r²SCAN", "program": "dft", "known_error": "On metals of V to Ni other than oxides and halides in our tests, it told rightly whether a magnet has a net moment or is an antiferromagnet in 82 of 96, made strong magnets' net moments 14% too large on average, and gave moments to 13 of 22 that have no magnetic order. Its competing phases and elements may have used any of our builds. Put on one zero, their energies agreed within 0.13 meV per atom in nine of ten, but about one magnetic run in fifty ended in another state."}, "notes": ["The moments are spins alone, and a site's is that within a sphere whose radius is about 0.4 of its atom's shortest bond.", "A label such as Nb1 counts that element's sites, in the structure's order.", "Plain r²SCAN's moments in the antiferromagnetic metals that we tested were about right where the measured ones are large, but 1 to 2 μB too high where those are about 2 μB or less. Plain r²SCAN also gives moments, small or large, to many metals that have no magnetic order."], "caution": "Some of these results are doubtful; see the notes after them.", "structure": {"cell": {"a": 7.12, "c": 3.412}, "sites": [["Nb", "3f", 0.4139, 0, 0], ["Nb", "3g", 0.7474, 0, 0.5], ["Mn", "1a", 0, 0, 0], ["As", "2d", "1/3", "2/3", 0.5]], "relaxed_in": "r²SCAN", "starting_structure": "a calculated one from the Alexandria database"}, "values": {"magnetic_order": "antiferromagnetic", "kind_of_order_is_decided_in_this_method": true, "net_moment_μB_per_formula_unit": 0.0, "site_moments_μB": {"Nb1": [0.05, -0.05, 0.01, -0.01], "Nb2": [0.17, -0.17, 0.14, -0.14], "Mn": [1.22, -1.22]}, "list_of_orders": [{"order": "the ground state's order (spins opposed in none of the Mn–Mn pairs at 3.41 Å and 1/3 at 7.12 Å)", "energy_meV_per_magnetic_atom": -7.9}, {"order": "spins opposed in none of the Mn–Mn pairs at 3.41 Å and 2/3 at 7.12 Å", "energy_meV_per_magnetic_atom": -2.8}, {"order": "parallel spins", "energy_meV_per_magnetic_atom": 0}, {"order": "spins opposed in half of the Mn–Mn pairs at 3.41 Å and none at 7.12 Å (1.0 μB on Mn)", "energy_meV_per_magnetic_atom": 6.3}]}, "ground_state": {"method": "r²SCAN", "program": "dft", "energy_above_hull_meV_per_atom": 67}, "notes_on_the_results": {"notes": ["By their coarse meshes of k-points, the list's energies can be several meV off.", "Spins are parallel out to 6.82 Å, and opposed in 1/3 of the Mn–Mn pairs at 7.12 Å and in 1/3 at 7.90 Å. The spins form (100) layers 6.2 Å apart, two up and two down.", "This is the lowest state found from 12 collinear starts. The list's distances and energies, per Mn, are from rougher runs with fewer k-points, on the structure relaxed from parallel spins. With the two compared states relaxed and with the full k-points, this state lies 7.6 meV per Mn below parallel spins. The list leaves out further states, from +12.8 up."]}}